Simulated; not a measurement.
{"formula": "Mg7NiO8", "space_group": "P4/mmm", "property": "barrier to an ion's migration", "of": {"ion": "O", "charge": -2, "mechanism": "vacancy", "path": "the easiest that leads in all three directions"}, "method": {"name": "r²SCAN+U (U = 2.4 eV on Ni) in a supercell, on paths from nudged elastic bands in the learned potential PET-OMat", "program": "The DFT code, with UPET 0.3.1 and ASE 3.30 for the paths", "known_error": ""}, "notes": ["The barrier is the least energy, above the lowest form of one isolated vacancy, at which the hops that were found join into one network in three directions. The energy to make the vacancy, its binding to other defects, and zero-point motion are left out.", "The supercell has 64 atoms and repeats every 8.4 Å, with the crystal's lattice held. The vacancy is made by removing O²⁻, against a uniform background charge, so no polaron goes with it.", "The potential's own figures come from structures that the learned potential PET-OMat relaxed and DFT didn't. The potential was trained on PBE, and has no notion of charge.", "An element's sites are numbered in the order in which the structure lists them.", "The search follows a limited number of forms and hops, and can miss a lower path.", "Fixed settings of the search for hops, unless a run says otherwise: BFGS relaxes the defect's forms to 0.015 eV/Å or for 150 steps, whichever comes first. Each hop is first relaxed halfway along, in up to 5 of the roomiest ways past the atoms in between. Only hops that may bear on a barrier, and a few more, get a band, by one of those ways. Another way gets one only if its middle lies below that band's top, so a lower way can be missed. A band starts with 5 to 9 images between its ends, and has springs of 1 eV/Å² and the improved tangent. FIRE moves it to 0.3 eV/Å or for 25 steps, and then, with its top image climbing and looser limits for the others, to 0.04 eV/Å or for 80 steps. A band that passes a resting place is split there. A top image that hasn't settled is then moved on its own, by BFGS. A hop is given up if its ends relax to other places, if over 0.12 eV/Å is left on its top image, or if an atom jumps over 2.2 Å between images. In a larger cell BFGS relaxes each form and saddle to 0.01 eV/Å or for 110 steps, with a saddle kept from moving along its unstable mode, or along its band if none is found. It counts as lost there if its fastest atom's distance to one of its 4 nearest neighbours changes by over 0.3 Å. Any band still running 120 minutes into the search is stopped, and so is any relaxation at 180 minutes.", "Fixed settings of the denser bands in PET-OMat: up to 12 hops that still have no saddle, and may decide the easiest path or the barrier that was asked for, get such bands from two starts, and keep the lower. Those have 7 to 35 images between their ends, whatever number the run has set, and springs of 5 eV/Å². FIRE moves them whole for up to 250 steps, and only then do their top images climb, by BFGS. They are given up 220 minutes into the search, and in this potential the search's other two limits on time are 180 minutes longer than usual.", "Fixed settings of DFT's correction of a hop: it takes up to 10 quasi-Newton steps, which start from the potential's force constants and move no atom over 0.2 Å. They end once the next is predicted to change the energy by under 0.02 eV, or 0.06 after the last that is allowed, and that change is added. A saddle whose first forces reach 0.15 eV/Å (rms) is also tested by a step off it, if any step is left.", "The remaining notes are on the crystal's structure and ground state.", "In our tests on oxides of divalent Mn or Ni, the gap in r²SCAN with a U was mostly too narrow, by up to 1.8 eV.", "r²SCAN+U can choose the wrong magnetic order, or give one to a crystal that really has none."], "caution": "Some of these results are doubtful; see the notes after them.", "structure": {"cell": {"a": 4.203, "c": 8.399}, "sites": [["Mg", "1a", 0, 0, 0], ["Mg", "1b", 0, 0, 0.5], ["Mg", "1c", 0.5, 0.5, 0], ["Mg", "4i", 0, 0.5, 0.2513], ["Ni", "1d", 0.5, 0.5, 0.5], ["O", "2e", 0, 0.5, 0.5], ["O", "2f", 0, 0.5, 0], ["O", "2g", 0, 0, 0.2508], ["O", "2h", 0.5, 0.5, 0.2491]], "relaxed_in": "r²SCAN+U (U = 2.4 eV on Ni)", "starting_structure": "a calculated one, made by putting other elements into a structure from the Materials Project or the Crystallography Open Database and relaxing it with the learned potential PET-OMat"}, "values": {"barrier_in_all_three_directions_eV": 2.54, "hops_calculated_in_DFT": [{"between": "O4 and O2", "length_Å": 2.97, "direction": "along ⟨201⟩", "saddle_above_the_lowest_form_eV": 2.48}, {"between": "O1 and O3", "length_Å": 2.97, "direction": "along ⟨201⟩", "saddle_above_the_lowest_form_eV": 2.5}, {"between": "O1 and O4", "length_Å": 2.98, "direction": "along ⟨201⟩", "saddle_above_the_lowest_form_eV": 2.54}, {"between": "O4 and O3", "length_Å": 2.97, "direction": "along ⟨110⟩", "saddle_above_the_lowest_form_eV": 2.71}], "energy_above_the_lowest_form_eV": {"O1": 0.0, "O4": 0.16, "O2": 0.27, "O3": 0.33}, "neighbours_of_the_moving_ion": {"at_the_limiting_saddle": "1 Ni at 1.78 Å and 1 Mg at 1.80 Å", "nearest_other_atom_there": "Mg at 2.52 Å", "nearest_Ni_there_had_they_not_moved": "1.50 Å", "nearest_Ni_when_it_is_on_its_lattice_site": "1 at 2.11 Å"}, "by_the_learned_potential_alone": {"barrier_in_all_three_directions_without_size_correction_eV": 3.81, "energies_along_the_limiting_hop_without_size_correction_eV": [0.0, 0.83, 2.61, 3.81, 2.93, 1.27, 0.43], "limiting_hop_bows_by_Å": 0.0}}, "ground_state": {"method": "r²SCAN+U", "program": "dft", "energy_above_hull_meV_per_atom": 1, "magnetic_order": "antiferromagnetic"}, "notes_on_the_results": {"notes": ["As the potential relaxes it in this supercell, without DFT, the vacancy is lowest at O1. It is 0.43 eV higher at O4, 1.04 eV higher at O2 and 1.18 eV higher at O3.", "The barrier isn't corrected for the strain between the defect and its periodic copies, which is often worth 0.1 eV. The potential's correction, from a cell of 320 atoms (15.7 Å), wasn't applied, since the potential misses r²SCAN+U's energy for a form or saddle here by over 0.2 eV. With the larger cell's energies, the potential's own barrier would go from 3.81 to 3.34 eV. No elastic band was run there, and its forms and saddles were only relaxed again, so one of them may have turned into another. By a sum over point charges, the charge's interaction with its copies makes the barrier too high by about 0.8 eV divided by the static permittivity, which wasn't calculated.", "The supercell's net moment is 0.0 μB with the vacancy at rest, and 0.0 at the saddle. Each was started from one pattern of spins, and other states of the spins or orbitals, which weren't searched, could shift the barrier.", "On the potential's vacancy and saddle, r²SCAN+U found forces of 0.85 eV/Å (rms). Relaxing them in r²SCAN+U moved atoms by up to 0.28 Å. That took 5 steps for the vacancy and 4 steps for the saddle.", "Of 18 candidate hops, the potential has a finished band for 7. The search dropped 11 of the 18 beforehand, for lying over about 8 eV halfway or for sliding to another resting place. With no correction for the cell's size, it has the limiting hop's top at 3.81 eV. The lowest hops that this calculation left to the potential are one from O1 to O1, of 2.97 Å along ⟨110⟩, with its top at 3.25 eV; one from O2 to O3, of 2.98 Å along ⟨201⟩, at 5.18 eV; one from O2 to O2, of 2.97 Å along ⟨110⟩, at 5.19 eV.", "The easiest path takes 2.56 eV, by a calculation that rests partly on structures which only the potential relaxed. The barrier in three directions comes out the lower only by the two calculations' errors.", "The potential's own barrier is rough, as any over 3 eV is, since a potential learns few cells that are so squeezed. To the potential this lattice is squeezed, with a mean pressure of 5.7 GPa, which can shift its own values. PET-OMat learned the oxides and fluorides of Ni with a Hubbard U. PET-OMat takes no spins as input, and learned mostly from parallel ones.", "In the supercell the potential has 3.25 eV for the saddle that limits its own easiest path, and on the same structures, with no atom moved, a second potential, MACE-MPA-0, has 2.85 eV."]}, "run_times": {"this_property": ["The learned potential PET-OMat, relaxations and nudged elastic bands for a vacancy's hops, then single points of the smaller cell in MACE-MPA-0 (63 atoms, at least 7 paths, minima and saddles relaxed again with 319 atoms): 3.6 min on 16 vCPUs (AMD EPYC).", "The learned potential PET-OMat, finite-difference Hessian to precondition DFT's steps, 8 runs (63 atoms): 28 to 56 s each on 4 vCPUs, summing to 5.3 min.", "r²SCAN+U single point, 42 runs (63 atoms, 1 k-point, spin-polarised, charged cell): 16 to 36 s each on 4 vCPUs (AMD EPYC), summing to 16 min.", "Together these used 2.4 vCPU-hours."]}}